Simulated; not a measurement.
{"formula": "Ag2NiInF8", "space_group": "P2/m", "property": "band gap", "method": {"name": "HSE06, without phonons or spin–orbit coupling", "program": "dft", "known_error": "In our tests on 44 magnetic insulators of 3d metals, HSE06 missed the measured gap, mostly an edge of absorption, by 0.7 eV on average, and was usually too wide."}, "notes": ["Those differ slightly, which adds to the error of any difference between the runs, and can by itself fail a check.", "HSE06 can hold up moments and open a false gap in a compound that is really a metal, as many with one d electron or a mixed valence are.", "HSE06 with spin–orbit coupling isn't set up here for magnets.", "Spin–orbit coupling, which is left out, may change this gap.", "Coordinates of k are in the reciprocal axes of the conventional cell.", "The remaining notes are on the crystal's structure and ground state.", "r²SCAN+U can choose the wrong magnetic order, or give one to a crystal that really has none."], "caution": "The crystal's structure or ground state is in some doubt; see the notes after the results.", "structure": {"cell": {"a": 5.146, "b": 6.497, "c": 5.175, "beta": 93.87}, "sites": [["Ag", "2i", 0, 0.2341, 0], ["Ni", "1g", 0.5, 0, 0.5], ["In", "1h", 0.5, 0.5, 0.5], ["F", "2m", 0.2554, 0, 0.1965], ["F", "2n", 0.2282, 0.5, 0.1782], ["F", "4o", 0.3074, 0.246, 0.6474]], "relaxed_in": "r²SCAN+U (U = 2.4 eV on Ni)", "starting_structure": "a calculated one from the Alexandria database"}, "values": {"band_gap_eV": 0.33, "gap_type": "direct", "valence_top_at": "zone-boundary point k = (0.5, 0, 0)", "conduction_bottom_at": "zone-boundary point k = (0.5, 0, 0)", "least_direct_gap_eV": 0.33, "band_gap_with_spin_orbit_eV": null, "sizes_of_the_largest_moments_within_atomic_spheres_μB": {"Ni": 1.73, "Ag": 0.33}}, "ground_state": {"method": "r²SCAN+U", "program": "dft", "energy_above_hull_meV_per_atom": 46, "band_gap_eV": 0.0, "magnetic_order": "ferrimagnetic", "kind_of_order_is_decided_in_this_method": false}, "notes_on_the_results": {"notes": ["Both edges belong to the majority spin.", "The remaining notes are on the crystal's structure and ground state.", "The magnetic order is undecided, since the lowest states are too close to rank with confidence.", "The ground state's Fermi level lies about 0.2 eV below a gap of about 2.1 eV, with 1 hole between them for every 12 atoms.", "The crystal comes out as a metal with its U, which suits insulators: a U favours moments, and an order of charges or orbitals that would open a gap can be missed."]}, "run_times": {"this_property": ["HSE06 single point with band energies, 2 runs (12 atoms, 112 k-points, spin-polarised): 80 s (bands at 5 k-points) and 93 s (bands at 9 k-points) on 16 vCPUs (AMD EPYC).", "PBEsol+U single point, 2 runs (12 atoms, 16 k-points, spin-polarised): 9 to 10 s each on 4 vCPUs (AMD EPYC).", "PBEsol+U search for the lowest filling of the orbitals (12 atoms, 16 k-points, spin-polarised, light settings): 8 s on 4 vCPUs (AMD EPYC).", "HSE06 single point with band energies (12 atoms, 112 k-points, bands at 9 k-points, spin-polarised): 7.2 min on 16 vCPUs (AMD EPYC).", "Together these used 2.7 vCPU-hours."]}}